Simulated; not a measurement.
{"step": "Al(CH3CH(CH2)CH3)(acac)* → Al(CH3CH(CH2)CH3)* + acac*", "abbreviations": {"CH3CH(CH2)CH3": "isobutyl, C4H9", "acac": "acetylacetonate, C5H7O2"}, "face": "Al₃Sc(111)", "about": "Part of a network of reactions for the thermal atomic layer deposition of Al3Sc on itself. The slab was cut from the crystal at rev-vdW-DF2's lattice (a = 4.094 Å), and is 7.3 Å thick, with its lowest 50% of atoms held and Al and Sc outermost. In rev-vdW-DF2 it had the lowest surface energy of 9 endings of 5 low-index faces that aren't polar, each in its smallest cell, at chemical potentials midway between those of the film's equilibria with its two neighbouring solids. In rev-vdW-DF2's tests of this slab with Cl, CO and an adatom, a finer k-mesh than the energies' moved an energy of adsorption by up to 0.03 eV (2.3%), a wider cell (where the site was the same) by 0.04 eV (2.8%), and more held layers by 0.11 eV (7.6%), where the percentages are of those energies' mean size.", "method": "Plane-wave PAW DFT in our DFT code. rev-vdW-DF2 made the structures and vibrations, from starts that learned potentials proposed, and r²SCAN+rVV10, optB88-vdW and RPBE are single points on those structures. optB88-vdW is close kin to rev-vdW-DF2, so their agreement shows little, and RPBE has no dispersion, so it binds large fragments too weakly. A star marks what is adsorbed. Each fragment is alone in its cell on a clean face, where a film that grows is crowded and rough. Energies are electronic, with no zero-point energy unless they say so. The slab is Al84Sc28, with its lowest 56 atoms held, in a cell of 2.03 nm² by 25 Å, with a dipole correction. Its k-mesh is 2×2 shifted for structures and 2×2 shifted for energies, which are extrapolated from a Gaussian smearing of 0.2 eV. Each energy had a search for lower electronic states. rev-vdW-DF2's also tested for a magnet, and the other methods have spin only where it found one. Wavenumbers are with the slab held still, so by the reduced mass the stretch of a bond to one of its atoms is too low, by up to about half where that atom is much the lighter. Reactants and products are each at their lowest found, and apart, from runs that aren't among those timed here. Atoms count as bonded within 1.22 times the sum of their covalent radii plus 0.1 Å, and hollows of different stacking aren't told apart.", "search": "The learned potential PET-MAD began 32 scans, and refined the lowest. Another learned potential climbed from 32 copies of the lowest tops. DFT tried 2 of the lowest paths, and a lower one may exist. Moves between sites and conformers are taken to be faster than the step. One calculator jumped between all these structures, which is the likely cause of any warning on its trajectory's energy.", "known_errors": ["Against 15 barriers of small molecules on Ru, Rh, Ir and NiAl, derived from measurements (three are those of functionals that match molecular beams, one of them RPBE), the mean absolute error was 0.41 eV (46% of the mean size) in rev-vdW-DF2, 0.50 (55%) in r²SCAN+rVV10, 0.35 (39%) in optB88-vdW and 0.16 (18%) in RPBE. On average rev-vdW-DF2 put the 7 from the gas 0.56 eV (77%) too low, the 5 splittings on the surface 0.29 eV (31%) too low and the 3 recombinations 0.28 eV (22%) too high. In rev-vdW-DF2, 29 differences between them of over 0.2 eV (0.87 on average) were 58% off, and 86% had the right sign. So rev-vdW-DF2 missed our pass mark (0.2 eV and 25%, with differences under 50% off and 85% right in sign). RPBE met it. Trends between faces are barely tested. No measured case had a halogen, a precursor or a large ligand, or was on Mo or a silicide.", "In all 26 whole reactions that were checked against tabulated enthalpies (of metal halides, carbonyls and RuO₄), all four methods put the way from the gaseous precursor to the film too far uphill, by a mean 1.6 to 1.9 eV a molecule (47% to 57% of the mean size). Their spread doesn't show this error, and how it's shared among the steps is unknown.", "A random 162 steps were searched again on PET-MAD alone, about three times as hard and from another seed. In rev-vdW-DF2 its top was over 0.1 eV lower (about 14% of a typical barrier) in 24, and that much higher in 11. Only 10 of the lower ones were converged saddles that lead to the products, and those were at most 0.5 eV lower.", "As a test of the program alone, VASP made r²SCAN+rVV10 single points on the same structures for 1099 steps of smaller fragments without spin. Its barriers differed from our DFT code's by a mean 0.004 eV (0.6% of their mean size), and by at most 0.03."], "outcome": "The top is a saddle that was converged on DFT's forces, with a negative curvature along its mode. DFT relaxations from its two sides gave the structures before and after it. Those could stop at 0.05 eV/Å, so either may be a shelf and no true minimum. It's the highest point of a path of several stages, not all of which DFT followed.", "top_above_the_reactants_eV": {"rev-vdW-DF2": 0.52, "r²SCAN+rVV10": 0.59, "optB88-vdW": 0.53, "RPBE": 0.5, "range": "0.09 eV, 17% of their mean size (0.07 eV without RPBE)"}, "reaction_energy_eV": {"rev-vdW-DF2": 0.13, "r²SCAN+rVV10": 0.11, "optB88-vdW": 0.18, "RPBE": -0.3, "range": "0.48 eV, 267% of their mean size (0.07 eV without RPBE)", "signs": "differ, but only by RPBE's"}, "rates": {"about": "By transition-state theory, at kT/h over the highest in free energy of the top and the two sides, with no tunnelling, diffusion or count of equivalent paths. Where two fragments meet, a constant is per site, and is to be multiplied by both coverages. The adsorbate's atoms vibrate harmonically on a rigid slab, with imaginary modes and those under 50 cm⁻¹ raised to that, which understates the entropy of what is loosely bound.", "°C": [200, 300, 400], "forward": {"rev-vdW-DF2_zero_point_change_to_the_top_eV": -0.04, "rev-vdW-DF2_prefactor_over_the_top_at_300_°C_per_s": "5.6e+12", "log10_rate_constant_per_s": {"rev-vdW-DF2": [7.5, 8.5, 9.1], "r²SCAN+rVV10": [6.9, 7.9, 8.7], "optB88-vdW": [7.5, 8.4, 9.1], "RPBE": [7.8, 8.7, 9.3], "range": [0.9, 0.8, 0.6], "range_without_RPBE": [0.6, 0.6, 0.4]}}, "backward": {"rev-vdW-DF2_zero_point_change_to_the_top_eV": -0.03, "rev-vdW-DF2_prefactor_over_the_top_at_300_°C_per_s": "4.2e+11", "log10_rate_constant_per_s": {"rev-vdW-DF2": [7.8, 8.5, 8.9], "r²SCAN+rVV10": [6.9, 7.7, 8.3], "optB88-vdW": [8.2, 8.8, 9.2], "RPBE": [3.4, 4.9, 5.9], "range": [4.8, 3.9, 3.3], "range_without_RPBE": [1.3, 1.1, 0.9]}}}, "in_rev-vdW-DF2": {"apart": {"Al(CH3CH(CH2)CH3)(acac)*": "Al to 2 Al and 1 Sc; C to 1 Sc (×2); O to 1 Sc; C to 1 Al and 1 Sc; O to 1 Al and 1 Sc", "Al(CH3CH(CH2)CH3)*": "Al to 3 Al", "acac*": "O to 1 Al and 1 Sc (×2)"}, "along_the_path": {"before": {"eV_against_the_top_on_the_structures_mesh": -0.14, "parting_Al1–O28_Å": 1.93, "bonded": "Al to 2 Al and 1 Sc; O to 1 Al and 1 Sc (×2); C to 1 Al"}, "top": {"eV_against_the_top_on_the_structures_mesh": 0.0, "parting_Al1–O28_Å": 2.48, "bonded": "Al to 2 Al and 1 Sc; O to 1 Al and 1 Sc (×2); C to 1 Al"}, "after": {"eV_against_the_top_on_the_structures_mesh": -0.34, "parting_Al1–O28_Å": 3.89, "bonded": "Al to 3 Al; O to 1 Al and 1 Sc (×2); C to 1 Al"}}, "at_the_top": {"bonds_to_the_slab_Å": {"Al1–Al(s)": [2.53, 2.73], "Al1–Sc(s)": [3.02], "O20–Al(s)": [1.91], "O20–Sc(s)": [2.15], "C23–Al(s)": [2.17], "O28–Al(s)": [1.91], "O28–Sc(s)": [2.16]}, "own_bonds_Å": {"Al1–C2": 1.98, "C2–C5": 1.54, "C5–C7": 1.53, "C5–C11": 1.53, "C15–C19": 1.49, "C19–O20": 1.38, "C19–C21": 1.36, "C21–C23": 1.48, "C23–C24": 1.52, "C23–O28": 1.49}, "bader_charge_e": -2.37, "bader_charges_e": {"Al1": 0.7, "C2": -0.68, "C5": 0.09, "C7": 0.02, "C11": 0.02, "C15": 0.03, "C19": 0.45, "O20": -1.38, "C21": -0.05, "C23": -0.15, "C24": 0.01, "O28": -1.33}, "work_function_eV": {"clean": 4.43, "with_it": 3.93}, "d_band_centre_of_the_bonded_atoms_when_clean_eV": 1.96, "largest_move_of_a_slab_atom_Å": 0.39, "wavenumbers_cm-1": "103i 49 54 65 74 88 94 110 137 156 185 194 203 212 218 229 231 246 264 273 340 346 366 400 441 477 480 501 566 585 638 657 703 784 785 881 898 926 938 942 994 998 1002 1008 1015 1044 1142 1149 1160 1171 1178 1283 1285 1310 1337 1351 1356 1362 1385 1408 1409 1414 1422 1426 1427 1437 1447 1594 2855 2878 2887 2890 2908 2918 2942 2949 2955 2967 2978 2996 2996 3007 3033 3068", "structure_Å": "Al1 0.00 0.00 1.88; C2 -0.13 -0.39 3.82; H3 0.85 -0.82 4.11; H4 -0.21 0.58 4.35; C5 -1.27 -1.33 4.28; H6 -1.18 -1.45 5.37; C7 -2.65 -0.74 3.99; H8 -3.45 -1.38 4.40; H9 -2.82 -0.66 2.90; H10 -2.76 0.27 4.42; C11 -1.14 -2.73 3.66; H12 -1.91 -3.41 4.04; H13 -1.27 -2.67 2.56; H14 -0.15 -3.17 3.85; C15 -5.65 1.94 3.26; H16 -5.64 0.97 3.78; H17 -6.58 1.98 2.65; H18 -5.70 2.74 4.01; C19 -4.44 2.07 2.40; O20 -4.37 1.13 1.40; C21 -3.45 2.98 2.60; H22 -3.62 3.72 3.39; C23 -2.14 3.06 1.92; C24 -1.07 3.57 2.88; H25 -1.01 2.91 3.77; H26 -0.08 3.60 2.40; H27 -1.31 4.59 3.21; O28 -1.73 1.72 1.41; Sc(s) -0.30 2.23 -0.13; Al(s) -0.91 -0.74 -0.36; Al(s) 1.95 0.40 0.02; Sc(s) -5.75 0.37 -0.07; Al(s) -2.96 1.07 0.12; Al(s) -2.48 4.27 0.14"}}, "notes": ["Whatever has over nine atoms other than H is in a wider cell than the rest. Each energy is taken against its own cell's clean slab."], "run_times": ["a search for a fragment's poses with the learned potential PET-MAD (140 atoms): 1,977 s on 16 vCPUs (Intel Xeon).", "a search for a step's saddles with the learned potential PET-MAD (140 atoms): 3,354 s on 16 vCPUs (Intel Xeon).", "rev-vdW-DF2 search for a saddle and its ends in our DFT code, with the learned potential PET-MAD choosing the steps (140 atoms): 1,131 s on 16 vCPUs (AMD EPYC).", "rev-vdW-DF2 relaxation of a slab in our DFT code (112 atoms): 53 s on 16 vCPUs (AMD EPYC).", "rev-vdW-DF2 single point on a slab in our DFT code, with a search for lower electronic states, 3 runs (112 to 140 atoms): 30 to 324 s each on 16 vCPUs (AMD EPYC, Intel Xeon).", "r²SCAN+rVV10 single point on a slab in our DFT code, with a search for lower electronic states, 2 runs (112 to 140 atoms): 111 to 126 s each on 16 vCPUs (AMD EPYC).", "optB88-vdW single point on a slab in our DFT code, with a search for lower electronic states, 2 runs (112 to 140 atoms): 41 to 43 s each on 16 vCPUs (AMD EPYC).", "RPBE single point on a slab in our DFT code, with a search for lower electronic states, 2 runs (112 to 140 atoms): 31 to 34 s each on 16 vCPUs (AMD EPYC).", "searches for saddles and their ends with a learned potential, and not DFT (140 atoms): 18 s on one shared H100.", "rev-vdW-DF2 force constants of an adsorbate by finite differences in our DFT code, 5 runs (140 atoms): 737 to 1,049 s each on 16 vCPUs (AMD EPYC, Intel Xeon)."]}